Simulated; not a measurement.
{"formula": "H3SI", "space_group": "R3m", "property": "band gap", "method": {"name": "HSE06, without phonons or spin–orbit coupling, but for the values that name the coupling", "program": "dft", "known_error": "In our tests on crystals of molecules or rare-gas atoms, HSE06's gap was 2 to 4.6 eV narrower than our G₀W₀'s and 3.8 narrower than one measured band gap, though 0.3 above one edge of absorption."}, "notes": ["The change that spin–orbit coupling makes to the gap is from HSE06 made self-consistent with it.", "Coordinates of k are in the reciprocal axes of the conventional cell."], "caution": "The crystal's structure or ground state is in some doubt; see the notes after the results.", "values": {"band_gap_eV": 4.75, "gap_type": "indirect", "valence_top_at": "Γ", "conduction_bottom_at": "zone-boundary point k = (0, 0.5, 1)", "least_direct_gap_eV": 4.79, "least_direct_gap_at": "zone-boundary point k = (0, 0.5, 1)", "band_gap_with_spin_orbit_eV": 4.42, "least_direct_gap_with_spin_orbit_eV": 4.62}, "structure": {"cell": {"a": 5.877, "c": 8.8}, "sites": [["H", "9b", 0.117, 0.883, 0], ["S", "3a", 0, 0, 0.9172], ["I", "3a", 0, 0, 0.4513]], "relaxed_in": "r²SCAN+rVV10", "starting_structure": "a calculated one, made by putting other elements into a structure from the Materials Project or the Crystallography Open Database and relaxing it with the learned potential PET-OMat"}, "ground_state": {"method": "r²SCAN+rVV10", "program": "dft", "energy_above_hull_meV_per_atom": 0, "band_gap_eV": 4.06, "band_gap_with_spin_orbit_eV": 3.78, "magnetic_order": "none"}, "notes_on_the_results": {"notes": ["The remaining notes are on the crystal's structure and ground state.", "The crystal's relaxation moved far from the starting structure."]}, "run_times": {"this_property": ["HSE06 single point with band energies, 2 runs (5 atoms, bands at 2 k-points): 10 s (80 k-points) and 12 s (50 k-points) on 16 vCPUs (Intel Xeon).", "HSE06+SOC single point with band energies (5 atoms, 50 k-points, bands at 2 k-points): 57 s on 16 vCPUs (Intel Xeon).", "Together these used 21 vCPU-minutes."]}}